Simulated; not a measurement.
{"subject": "Segregation of Zn in place of Ru to the Σ3 (112)[1-10] symmetric tilt boundary of RuAl (CsCl type)", "series": ["Guests in place of Ru at the Σ3 (112)[1-10] symmetric tilt boundary of RuAl (CsCl type), in which the guest changes", "Zn in place of Ru at the grain boundaries of RuAl (CsCl type), in which the boundary changes"], "method": "Plane-wave PAW r²SCAN, at a cutoff of 450 eV, with no spin–orbit coupling, zero-point energy or entropy. The periodic cell has 176 sites and one guest for every 0.87 nm² of the boundary, 9.9 Å from its images. Its size is fixed, and its second boundary, whose atoms are held, is 13.5 Å away. The learned potential PET-MAD proposed forms at the boundary from 30 starts. r²SCAN relaxed 3 of those forms, mostly the likeliest to be lowest. The perfect crystal, in a cell of 128 sites, was searched likewise. Throughout, the perfect crystal included, the guest replaces one Ru atom. It may prefer another sort of site, which isn't compared here. A guest beside a vacancy wasn't tried, and a large one may lie lower there. Relaxations ran to 0.015 eV/Å, looser than the program's default, on 4 k-points with a Gaussian smearing of 0.25 eV. Each energy is a single point on 24 k-points, at a smearing of 0.15 eV, with a search for lower electronic states, extrapolated to no smearing. In those the program solves a few k-points and interpolates to the rest, which isn't its default, and the search's trials take a coarser mesh. The other cells' meshes are about as dense. The other methods are such single points on r²SCAN's lowest structures, scaled to their own volume of RuAl: PBEsol (360 eV, lengths × 0.9975) and RPBE (360 eV, lengths × 1.0131). Neighbours are an element's atoms up to 1.25 times as far as its nearest. A segregation energy is a form's energy less that of the guest's lowest form in the perfect crystal, so a negative one means that the boundary binds it. Whether the guest would dissolve or precipitate isn't tested.", "known_errors": "In our tests on 6 cases in conducting compounds, twice the area moved the lowest segregation energy by 0.03 eV on average (3% of the mean size, and at most 0.05 eV), and the change in the work of separation by 0.02 eV on average (2% of the mean size, and at most 0.03 eV). Harder searches on other potentials found a form over 0.05 eV lower, in the bulk or at the boundary, in 1 of 20 random cases, and on the faces in 1 of 20. The wider cells were of NiAl, RuAl and TiN, the searches were in those, ZrN and TaN, and neither had a silicide or an antisite.", "lab_check": "Too few measurements could be compared to pass or fail our segregation energies in conducting compounds. Against the only one, a loosely measured free energy in NiAl, r²SCAN bound the guest too strongly, by 438% of the measured size.", "clean_boundary": {"method": "r²SCAN", "crystal": "CsCl type", "sigma": 3, "disorientation_deg": 60.0, "energy_J_m2": 0.633, "excess_volume_A": 0.14, "work_of_separation_J_m2": 4.86, "roomiest_hole_radius_A": 1.87, "roomiest_hole_radius_in_the_bulk_A": 1.67, "repeat_in_coincidence_cells": 1, "found_by": "A search of 1,492 trials on interatomic potentials, ranked by the learned PET-MAD, varied the grains' slide, the boundary's number of atoms and its repeat, at the crystal's composition. r²SCAN relaxed the lowest candidates, and this is the lowest of those that ended soundly, or the simplest that ties with it."}, "doubts": ["Some of these results are doubtful; see the notes after them."], "in_the_perfect_crystal": [{"form": "in place of Ru", "r²SCAN": {"site_without_the_guest": {"neighbours": "8 Al at a mean 2.58 Å and 6 Ru at a mean 2.98 Å", "Voronoi_volume_A3": 13.3}, "guest_to_neighbours_A": {"Al": [2.69, 2.69, 2.69, 2.69, 2.69, 2.69, 2.69, 2.69], "Ru": [2.91, 2.91, 2.91, 2.91, 2.91, 2.91]}, "guest_Voronoi_volume_A3": 14.2, "largest_move_of_the_host_A": 0.11, "guest_Bader_charge_e": -0.4}}], "at_the_boundary": [{"form": "in place of Ru, 1.3 Å from the plane", "such_places_per_nm2": 9.18, "r²SCAN": {"site_without_the_guest": {"neighbours": "6 Ru at a mean 2.89 Å and 7 Al at a mean 2.62 Å", "Voronoi_volume_A3": 13.6}, "guest_to_neighbours_A": {"Ru": [2.58, 2.85, 2.87, 2.87, 2.91, 2.91], "Al": [2.61, 2.69, 2.69, 2.69, 2.7, 2.75, 2.75]}, "guest_Voronoi_volume_A3": 14.2, "largest_move_of_the_host_A": 0.14, "guest_Bader_charge_e": -0.25, "segregation_energy_eV": -0.32}}, {"form": "in place of Ru, on the plane (the roomiest site)", "such_places_per_nm2": 4.59, "r²SCAN": {"site_without_the_guest": {"neighbours": "8 Al at a mean 2.64 Å and 6 Ru at a mean 2.98 Å", "Voronoi_volume_A3": 14.0}, "guest_to_neighbours_A": {"Al": [2.63, 2.68, 2.7, 2.7, 2.79, 2.79, 2.79, 2.79], "Ru": [2.89, 2.89, 2.89, 2.9, 3.01, 3.01]}, "guest_Voronoi_volume_A3": 14.7, "largest_move_of_the_host_A": 0.1, "guest_Bader_charge_e": -0.31, "segregation_energy_eV": -0.11}}, {"form": "in place of Ru, 2.5 Å from the plane (the tightest site)", "such_places_per_nm2": 9.18, "r²SCAN": {"site_without_the_guest": {"neighbours": "8 Al at a mean 2.58 Å and 6 Ru at a mean 3.01 Å", "Voronoi_volume_A3": 13.3}, "guest_to_neighbours_A": {"Al": [2.66, 2.66, 2.67, 2.67, 2.7, 2.7, 2.71, 2.73], "Ru": [2.87, 2.87, 2.91, 2.97, 2.97, 2.98]}, "guest_Voronoi_volume_A3": 14.2, "largest_move_of_the_host_A": 0.14, "guest_Bader_charge_e": -0.36, "segregation_energy_eV": 0.38}}], "lowest_form": {"segregation_energy_eV": {"r²SCAN": -0.32, "PBEsol": -0.37, "RPBE": -0.34}, "agreement": "The methods agree on the sign. In r²SCAN, PBEsol and RPBE the boundary binds the guest. They span 0.05 eV, or 14% of the largest."}, "cohesion": {"method": "The cell is parted at the weakest cut that was found for the clean boundary (others may be as weak) by 13 Å of vacuum, with a dipole correction, and relaxed. The change in the work of separation is the guest's energy on the faces less that in its lowest form at the boundary (Rice and Wang's measure), so a positive one strengthens it and a negative one embrittles it. This is ideal brittle parting, with no plasticity, and it matters only as far as the guest gathers there. r²SCAN relaxed 3 of the potential's forms on the faces.", "lab_check": "Too few measurements could be compared to pass or fail our changes to cohesion in conducting compounds. r²SCAN had the right sign for 0 of 2 guests that mechanical tests find to strengthen NiAl's boundaries, or for 2 of 2 with the guest left where the cut finds it. No other compound was checked.", "doubts": ["Some of these results are doubtful; see the notes after them."], "with_the_guest_in_its_lowest_form_on_or_just_under_either_face": {"form": "1.2 Å beyond the outermost plane of a face that ends in Al and Ru, with one Ru site left empty on the other face", "r²SCAN": {"site_without_the_guest": {"neighbours": "5 Al at a mean 2.57 Å and 3 Ru at a mean 2.85 Å"}, "guest_to_neighbours_A": {"Ru": [2.52, 2.52, 2.54], "Al": [2.93, 3.1, 3.1]}, "largest_move_of_the_host_A": 0.33, "guest_Bader_charge_e": 0.17, "change_in_work_function_eV": -0.08, "segregation_energy_eV": -1.51}, "change_in_work_of_separation_eV_per_guest": {"r²SCAN": -1.19, "PBEsol": -1.42, "RPBE": -1.31}, "at_this_coverage": {"r²SCAN": {"J_m2": -0.22, "percent_of_the_clean_work": -4.5}}, "agreement": "The methods agree on the sign. In r²SCAN, PBEsol and RPBE it lowers the work of separation of the boundary. They span 0.23 eV, or 16% of the largest."}, "with_the_guest_left_where_that_cut_finds_it": "the same form", "notes_on_the_results": {"doubts": ["In r²SCAN, on the faces, the cell without the guest is magnetic, which may be an artefact."]}}, "structure": {"about": "The lowest form at the boundary, relaxed in r²SCAN, in Å, from the guest outwards. The boundary is normal to z.", "cell": [[8.437, 5.167, 0.0], [-8.437, 5.167, 0.0], [0.0, 0.0, 27.069]], "atoms": "Zn 0.00 0.00 0.00; Ru 0.00 -0.12 2.58; Al 0.00 2.61 -0.03; Al -2.20 0.87 -1.27; Al 2.20 0.87 -1.27; Al 0.00 -0.98 -2.51; Al 0.00 -2.70 -0.03; Al 2.12 -1.07 1.37; Al -2.13 -1.07 1.37; Ru 0.00 1.61 -2.36; Ru 2.07 1.52 1.27; Ru -2.08 1.52 1.27; Ru 2.07 -1.71 -1.12; Ru -2.07 -1.71 -1.12; Al 0.00 2.44 2.68; Al 0.00 -2.71 2.69; Ru 2.12 3.41 -1.15; Ru -2.12 3.41 -1.15; Ru 2.11 -0.07 -3.62; Ru -2.12 -0.07 -3.63; Ru 4.21 -0.03 0.06; Ru -4.21 -0.03 0.06; Ru 0.00 -3.52 -2.42; Ru 2.11 -3.62 1.31; Ru -2.11 -3.62 1.31; Al 2.10 0.75 3.81; Al -2.10 0.75 3.81; Ru 2.13 -1.84 3.78; Ru -2.14 -1.84 3.78; Al 0.00 4.21 -2.43; Al 2.10 2.52 -3.61; Al -2.10 2.52 -3.61; Al 0.00 0.77 -4.85; Al 4.24 2.54 -0.06; Al -4.24 2.54 -0.06; Al -2.09 -2.64 -3.62; Al 2.09 -2.64 -3.62; Ru 4.22 -0.12 2.59; Al 4.22 -0.93 -2.43; Al -4.22 -0.93 -2.43; Ru -4.23 -0.12 2.59; Al 0.00 -1.01 5.02; Ru 0.00 5.13 0.05; Ru 4.25 1.67 -2.45; Ru -4.26 1.67 -2.45; Ru 0.00 -1.82 -4.89; Ru 0.00 1.57 5.05; Ru 2.10 3.34 3.76; Ru -2.11 3.34 3.76; Al 4.19 2.43 2.66; Al -4.19 2.43 2.66; Ru 0.00 5.06 2.57; Ru 0.00 3.35 -4.86; Ru 0.00 -3.59 5.06; Al 4.22 0.76 -4.87; Al 2.12 -0.93 -6.06; Al -2.12 -0.93 -6.06; Al -4.22 0.76 -4.87; Al -6.33 0.83 -1.21; Al 6.33 0.83 -1.21; Al 0.00 4.15 5.05; Al 6.32 -1.05 1.31; Al -6.32 -1.05 1.31; Al 0.00 -4.41 -4.86; Ru 2.10 -0.13 6.24; Ru -2.11 -0.13 6.24; Ru 2.10 1.65 -6.06; Ru -2.11 1.65 -6.06; Al 4.22 -1.02 5.06; Al -4.22 -1.02 5.06; Ru 4.22 -1.82 -4.86; Ru -4.22 -1.82 -4.86; Ru 4.21 1.57 5.04; Ru -4.21 1.57 5.04; Al 2.10 2.46 6.23; Al -2.11 2.46 6.23; Al 2.11 -2.71 6.23; Al -2.12 -2.71 6.23; Ru 0.00 -0.10 -7.29; Ru 6.33 -0.07 -3.62; Ru -6.33 -0.07 -3.62; Ru 2.11 -3.52 -6.06; Ru -2.11 -3.52 -6.06; Al 6.33 0.75 3.82; Al -6.33 0.75 3.82; Al 0.00 0.71 7.48; Ru 0.00 -1.87 7.47; Al 0.00 2.48 -7.30; Al 0.00 -2.70 -7.32; Ru 0.00 3.30 7.47; Ru 4.22 -0.10 -7.30; Ru -4.22 -0.10 -7.30; Al 4.22 0.71 7.48; Al -4.22 0.71 7.48; Al 0.00 -4.46 7.48; Al 2.11 0.77 -8.48; Al -2.11 0.77 -8.48; Al 4.22 2.47 -7.30; Ru 4.22 -1.87 7.48; Al -4.22 2.48 -7.30; Ru -4.22 -1.87 7.48; Al 6.33 -0.94 -6.06; Al -6.33 -0.94 -6.05; Ru 0.00 5.06 -7.29; Ru 6.33 -0.13 6.24; Ru -6.33 -0.13 6.24; Ru 2.11 -1.82 -8.49; Ru -2.11 -1.81 -8.49; Al 2.10 -0.98 8.67; Al -2.11 -0.98 8.67; Ru 2.11 1.61 8.67; Ru -2.11 1.61 8.67; Ru 2.11 3.35 -8.49; Ru -2.11 3.35 -8.49; Ru 2.11 -3.56 8.67; Ru -2.11 -3.56 8.67; Al 0.00 -1.00 -9.71; Ru 0.00 1.57 -9.77; Ru 0.00 -0.13 9.91; Al 0.00 2.44 9.92; Al 0.00 -2.72 9.92; Ru 0.00 -3.59 -9.77; Al 0.00 4.16 -9.71; Al 6.33 0.77 -8.48; Al -6.33 0.77 -8.48; Al 4.22 -1.00 -9.71; Al -4.22 -1.00 -9.71; Ru 4.22 1.57 -9.77; Ru -4.22 1.57 -9.77; Ru 4.22 -0.13 9.91; Ru -4.22 -0.13 9.91; Al 6.33 -0.98 8.67; Al -6.33 -0.98 8.67; Al 4.22 2.44 9.92; Al -4.22 2.44 9.92; Ru 0.00 5.03 9.91; Ru 2.11 -0.14 -10.97; Ru -2.11 -0.14 -10.97; Al 2.11 0.75 11.10; Al -2.11 0.75 11.10; Al 2.11 2.46 -10.86; Al -2.11 2.46 -10.86; Al 2.11 -2.71 -10.86; Al -2.11 -2.71 -10.86; Ru 2.11 -1.84 11.10; Ru -2.11 -1.84 11.11; Ru 2.11 3.33 11.10; Ru -2.11 3.33 11.10; Al 0.00 0.84 -12.23; Ru 0.00 -1.76 -12.23; Al 0.00 -1.02 12.33; Ru 0.00 1.56 12.39; Ru 6.33 -0.14 -10.97; Ru -6.33 -0.14 -10.97; Ru 0.00 3.41 -12.23; Al 6.32 0.75 11.10; Al -6.33 0.75 11.10; Ru 0.00 -3.61 12.39; Al 4.22 0.84 -12.23; Al -4.22 0.84 -12.23; Al 0.00 -4.33 -12.23; Al 0.00 4.15 12.33; Ru 4.22 -1.76 -12.23; Ru -4.22 -1.76 -12.23; Al 4.22 -1.02 12.33; Al -4.22 -1.02 12.33; Ru 4.22 1.56 12.39; Ru -4.22 1.56 12.39; Ru 2.11 -0.14 -13.48; Ru -2.11 -0.14 -13.48; Al 2.11 2.46 13.48; Al -2.11 2.46 13.48; Al 2.11 -2.71 13.48; Al -2.11 -2.71 13.48; Ru 6.33 -0.14 -13.48; Ru -6.33 -0.14 -13.48"}, "notes_on_the_results": {"doubts": ["In r²SCAN, at the boundary, the cell without the guest is magnetic, which may be an artefact."]}, "run_times": ["relaxations with the learned potential PET-MAD, which propose the guest's sites, 3 runs (128 to 176 atoms): 36 to 163 s each on 16 vCPUs (AMD EPYC).", "r²SCAN relaxation, 7 runs (128 to 176 atoms): 93 to 297 s each on 8 vCPUs (AMD EPYC).", "r²SCAN single point, with a search for lower electronic states, in the DFT code (128 atoms): 162 s on 16 vCPUs (AMD EPYC).", "r²SCAN single point, with a search for lower electronic states, in the DFT code, 8 runs (128 to 176 atoms): 41 to 109 s each on one H200.", "PBEsol stresses of the perfect crystal, for its lattice, in the DFT code (2 atoms): 5 s on 16 vCPUs (AMD EPYC).", "PBEsol single point, with a search for lower electronic states, in the DFT code (128 atoms): 17 s on one H100.", "PBEsol single point, with a search for lower electronic states, in the DFT code, 5 runs (128 to 176 atoms): 17 to 31 s each on one H200.", "RPBE stresses of the perfect crystal, for its lattice, in the DFT code (2 atoms): 5 s on 16 vCPUs (AMD EPYC).", "RPBE single point, with a search for lower electronic states, in the DFT code, 4 runs (128 to 176 atoms): 22 to 76 s each on one H200.", "RPBE single point, with a search for lower electronic states, in the DFT code, 2 runs (128 to 176 atoms): 21 to 40 s each on one H100.", "r²SCAN relaxation, 5 runs (176 atoms): 25 to 70 s each on one H200."]}